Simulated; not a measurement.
{"material": "AuCu₃ on GaN(000-1)", "family": "contacts to nitride semiconductors", "design": {"semiconductor": "GaN", "face": "(000-1)", "contact": "AuCu3"}, "name": "AuCu₃ on GaN(000-1)", "semiconductor": "GaN", "semiconductor_face": "(000-1)", "contact": "AuCu3", "contact_structure": "relaxed from COD 9013496", "contact_space_group": "Pm-3m", "spin": "none, so any magnetic order is left out", "terminating_element": null, "segregated_element": null, "method": "Periodic cells of alternating semiconductor and contact, each with two interfaces and its own orientation of the contact, which takes the strain. The learned potential PET-MAD chose each cell's endings and arrangement. Our DFT code then relaxed all but the semiconductor's middle in r²SCAN (PAW, 480 eV). A barrier joins r²SCAN's Fermi level to the bulk's HSE06 band edges through the electrostatic potential in that middle, with spin–orbit coupling in the valence edge. It is the named face's, and the interface energy is the mean of that face's and the opposite one's. The interface energy is against the bulk semiconductor and the strained contact, whose strain energy is the learned potential's, at the chemical potentials given, which are in the middle of any range that is left free, and against the pure element for any added atoms. That with no reservoir has each cell at the potentials that favour it least, of those that the two crystals allow. A relaxation has settled once its forces are under 0.12 eV/Å and the next step promises under 0.03 eV, or once they are under 0.35 eV/Å and two steps have gained under 0.03 eV.", "check_against_measurements": {"summary": "This method failed its comparison with measurements on such contacts. Against published electron barriers of 13 contacts on GaN and AlN, it was 1.16 eV off (root mean square), though studies of n-type and p-type layers differ by more than that among themselves. Within one study, the difference between two contacts was 1.00 eV off, which is worse than the 0.42 eV of predicting none. AlGaN₂, BN, most compounds and interface energies are unchecked. That comparison came before the search was made to favour stoichiometric faces, and a rerun of most of its cases was still worse than predicting none. The calculated gaps of GaN and AlN are 3.15 and 5.61 eV, against a measured 3.43 (Liu et al., MRS Proceedings) and 6.02 (Physical Review B 82, 075208, 2010). So these values are this method's, and aren't known to be a real contact's.", "properties": {}}, "notes": ["on this polar face the barrier is rough, as the potential's slope in the semiconductor's middle is followed in a straight line to the face", "every interface is clean and at 0 K; the search lets the outer 3 to 4 Å of each crystal mix, which for a reactive metal can take up most or all of the contact, as that may be only 11 Å thick", "the search is short and can miss the lowest arrangement, and the barriers have no image lowering or band bending", "the k-mesh is shifted to leave out the zone's centre, so states at a band's very edge aren't sampled; a negative barrier means that the Fermi level lies in the band, and its size is rough", "VASP supplied the band edges' small steps from the k-mesh to the true extrema, and the spin–orbit shift", "in choosing the cells, any more or less N than a stoichiometric face has was priced at whichever end of the semiconductor's range of chemical potentials favours it least", "the search could add or remove outer atoms, so the element that meets the contact needn't be the one that usually ends this face"], "electron_barrier_eV": 2.31, "hole_barrier_eV": 0.84, "hse06_band_gap_eV": 3.15, "interface_energy_J_per_m2": 1.52, "interface_energy_with_no_reservoir_J_per_m2": 1.55, "values_are": "means over the cells", "cells_without_a_result": 0, "barrier_standard_error_eV": 0.26, "barrier_standard_error_is": "from these cells' scatter", "chemical_potentials_against_the_elements_eV": {"Ga": -0.65, "N": -0.65, "Au": -0.08, "Cu": -0.03}, "cells": [{"contact_face": "(100)", "contact_strains_percent": [4.6, 0.6], "area_angstrom2": 44.0, "formula": "Au13Cu35Ga45N45", "electron_barrier_eV": 2.05, "hole_barrier_eV": 1.1, "interface_energy_J_per_m2": 1.5, "rough_electron_barrier_at_the_opposite_face_eV": 1.18, "k_mesh": [6, 4, 1], "largest_force_eV_per_angstrom": 0.105, "relaxation_settled": true, "thickest_mixed_layer_angstrom": 0.0, "contact_atoms": 48, "contact_atoms_over_3.6_angstrom_from_the_semiconductors": 36, "structure_from_the_learned_potential": {"lattice_angstrom": [[4.783, 2.761, 0.0], [-6.377, 5.523, 0.0], [3.506, -1.899, 38.266]], "species": ["Cu", "Cu", "Cu", "Cu", "Cu", "Cu", "Cu", "Cu", "Au", "Au", "Au", "Au", "Ga", "Ga", "Ga", "Ga", "Ga", "N", "N", "N", "N", "N", "Ga", "Ga", "Ga", "Ga", "Ga", "N", "N", "N", "N", "N", "Ga", "Ga", "Ga", "Ga", "Ga", "N", "N", "N", "N", "N", "Ga", "Ga", "Ga", "Ga", "Ga", "N", "N", "N", "N", "N", "Ga", "Ga", "Ga", "Ga", "Ga", "N", "N", "N", "N", "N", "Ga", "Ga", "Ga", "Ga", "Ga", "N", "N", "N", "N", "N", "Ga", "Ga", "Ga", "Ga", "Ga", "N", "N", "N", "N", "N", "Ga", "Ga", "Ga", "Ga", "Ga", "N", "N", "N", "N", "N", "Ga", "Ga", "Ga", "Ga", "Ga", "N", "N", "N", "N", "N", "Cu", "Cu", "Cu", "Cu", "Cu", "Cu", "Au", "Au", "Au", "Cu", "Cu", "Cu", "Cu", "Cu", "Cu", "Cu", "Cu", "Cu", "Cu", "Au", "Cu", "Au", "Cu", "Au", "Cu", "Cu", "Cu", "Cu", "Cu", "Cu", "Cu", "Au", "Cu", "Au", "Cu", "Au"], "cartesian_positions_angstrom": [[-0.781, 0.727, -14.895], [-2.093, 2.989, -14.886], [-3.467, 5.366, -14.883], [1.617, 2.111, -14.889], [0.302, 4.387, -14.882], [-1.063, 6.745, -14.883], [2.129, 3.98, -13.145], [-5.293, 5.766, -13.148], [-3.986, 3.487, -13.052], [-1.598, 4.862, -12.976], [-0.188, 2.474, -12.992], [-2.959, 7.278, -12.968], [1.586, 2.739, -10.773], [4.75, 2.744, -10.748], [-3.169, 5.523, -10.726], [-1.578, 2.768, -10.706], [-0.003, 5.52, -10.669], [-4.793, 6.42, -10.098], [3.17, 3.68, -10.075], [-3.174, 3.683, -10.05], [0.019, 3.68, -10.041], [-1.59, 6.446, -10.03], [-4.786, 6.436, -8.107], [3.183, 3.678, -8.097], [0.009, 3.677, -8.076], [-1.594, 6.445, -8.071], [-3.182, 3.682, -8.075], [-0.002, 0.004, -7.471], [1.598, 2.75, -7.471], [-3.193, 5.523, -7.469], [-1.59, 2.756, -7.468], [0.004, 5.521, -7.462], [-3.19, 5.524, -5.503], [-1.592, 2.759, -5.502], [0.002, 5.522, -5.498], [0.0, 0.002, -5.505], [1.598, 2.758, -5.505], [-4.784, 6.441, -4.875], [-3.187, 3.682, -4.876], [-1.594, 6.443, -4.878], [3.188, 3.68, -4.876], [0.002, 3.678, -4.877], [-4.783, 6.443, -2.917], [-3.188, 3.682, -2.917], [-1.594, 6.443, -2.917], [3.188, 3.682, -2.917], [0.0, 3.682, -2.917], [-3.188, 5.522, -2.277], [-1.594, 2.761, -2.277], [0.0, 5.522, -2.277], [0.0, 0.0, -2.277], [1.594, 2.761, -2.277], [-3.188, 5.522, -0.32], [-1.594, 2.761, -0.32], [0.0, 5.522, -0.32], [0.0, 0.0, -0.32], [1.594, 2.761, -0.32], [-4.783, 6.443, 0.32], [-3.188, 3.682, 0.32], [-1.594, 6.443, 0.32], [3.188, 3.682, 0.32], [0.0, 3.682, 0.32], [-4.783, 6.443, 2.277], [-3.188, 3.682, 2.277], [-1.594, 6.443, 2.277], [3.188, 3.682, 2.277], [0.0, 3.682, 2.277], [-3.188, 5.522, 2.917], [-1.594, 2.761, 2.917], [0.0, 5.522, 2.917], [0.0, 0.0, 2.917], [1.594, 2.761, 2.917], [-3.188, 5.526, 4.874], [-1.593, 2.765, 4.871], [0.002, 5.525, 4.874], [0.001, 0.002, 4.871], [1.593, 2.763, 4.873], [-4.785, 6.445, 5.508], [-3.186, 3.684, 5.505], [-1.593, 6.446, 5.505], [3.189, 3.684, 5.501], [-0.002, 3.683, 5.508], [3.187, 3.685, 7.456], [-3.188, 3.684, 7.464], [-1.595, 6.448, 7.464], [1.594, 0.925, 7.47], [0.0, 3.685, 7.47], [-0.002, 5.529, 8.085], [-3.187, 5.524, 8.086], [1.6, 2.769, 8.088], [4.773, 2.768, 8.099], [-1.597, 2.756, 8.099], [-3.179, 5.538, 10.052], [0.014, 5.531, 10.052], [1.603, 2.771, 10.055], [0.016, 0.014, 10.062], [-1.578, 2.776, 10.062], [1.603, 0.933, 10.637], [0.011, 3.69, 10.636], [-1.592, 6.451, 10.676], [-3.184, 3.686, 10.679], [3.172, 3.677, 10.782], [-1.251, 5.973, 12.53], [-3.434, 4.241, 12.529], [1.412, 1.02, 12.54], [-0.011, 3.502, 12.54], [3.664, 2.544, 12.493], [2.419, 4.686, 12.491], [-3.119, 6.183, 14.328], [-0.445, 1.602, 14.314], [0.59, 5.279, 14.329], [1.909, 2.961, 14.353], [-5.506, 4.829, 14.382], [-1.773, 3.89, 14.382], [3.782, 2.518, 16.134], [-1.255, 5.74, 16.15], [-3.645, 4.355, 16.149], [-2.32, 2.046, 16.133], [0.073, 3.432, 16.147], [1.4, 1.137, 16.146], [-5.509, 4.816, 17.949], [-3.117, 6.2, 17.953], [-1.788, 3.893, 17.948], [0.607, 5.273, 17.953], [1.932, 2.974, 17.951], [-0.461, 1.592, 17.951], [3.792, 2.519, 19.76], [-1.255, 5.734, 19.753], [-3.649, 4.357, 19.754], [-2.314, 2.053, 19.76], [0.07, 3.43, 19.76], [1.397, 1.135, 19.761], [-5.509, 4.815, 21.569], [-3.113, 6.197, 21.563], [-1.789, 3.893, 21.568], [0.605, 5.275, 21.56], [1.932, 2.974, 21.578], [-0.459, 1.594, 21.585]]}, "structure_relaxed_in_r2scan": {"lattice_angstrom": [[4.783, 2.761, 0.0], [-6.377, 5.523, 0.0], [3.522, -1.881, 38.255]], "species": ["Cu", "Cu", "Cu", "Cu", "Cu", "Cu", "Cu", "Cu", "Au", "Au", "Au", "Au", "Ga", "Ga", "Ga", "Ga", "Ga", "N", "N", "N", "N", "N", "Ga", "Ga", "Ga", "Ga", "Ga", "N", "N", "N", "N", "N", "Ga", "Ga", "Ga", "Ga", "Ga", "N", "N", "N", "N", "N", "Ga", "Ga", "Ga", "Ga", "Ga", "N", "N", "N", "N", "N", "Ga", "Ga", "Ga", "Ga", "Ga", "N", "N", "N", "N", "N", "Ga", "Ga", "Ga", "Ga", "Ga", "N", "N", "N", "N", "N", "Ga", "Ga", "Ga", "Ga", "Ga", "N", "N", "N", "N", "N", "Ga", "Ga", "Ga", "Ga", "Ga", "N", "N", "N", "N", "N", "Ga", "Ga", "Ga", "Ga", "Ga", "N", "N", "N", "N", "N", "Cu", "Cu", "Cu", "Cu", "Cu", "Cu", "Au", "Au", "Au", "Cu", "Cu", "Cu", "Cu", "Cu", "Cu", "Cu", "Cu", "Cu", "Cu", "Au", "Cu", "Au", "Cu", "Au", "Cu", "Cu", "Cu", "Cu", "Cu", "Cu", "Cu", "Au", "Cu", "Au", "Cu", "Au"], "cartesian_positions_angstrom": [[-0.8, 0.702, -14.904], [-2.108, 2.964, -14.89], [-3.475, 5.346, -14.883], [1.603, 2.098, -14.893], [0.281, 4.368, -14.899], [-1.088, 6.721, -14.904], [2.116, 3.946, -13.131], [-5.318, 5.748, -13.151], [-4.018, 3.456, -13.075], [-1.627, 4.827, -12.947], [-0.21, 2.454, -12.995], [-2.975, 7.244, -12.957], [1.584, 2.757, -10.79], [4.752, 2.752, -10.77], [-3.16, 5.54, -10.737], [-1.56, 2.78, -10.721], [0.014, 5.54, -10.688], [-4.79, 6.436, -10.1], [3.176, 3.691, -10.073], [-3.155, 3.7, -10.043], [0.027, 3.704, -10.03], [-1.576, 6.458, -10.025], [-4.785, 6.443, -8.124], [3.185, 3.686, -8.112], [0.012, 3.688, -8.085], [-1.588, 6.452, -8.083], [-3.176, 3.691, -8.087], [-0.0, 0.012, -7.468], [1.602, 2.756, -7.467], [-3.19, 5.533, -7.464], [-1.586, 2.763, -7.46], [0.009, 5.53, -7.453], [-3.19, 5.527, -5.507], [-1.591, 2.762, -5.505], [0.003, 5.525, -5.501], [0.001, 0.006, -5.51], [1.598, 2.759, -5.51], [-4.782, 6.444, -4.872], [-3.185, 3.685, -4.872], [-1.594, 6.447, -4.876], [3.189, 3.683, -4.873], [0.004, 3.682, -4.874], [-4.783, 6.443, -2.917], [-3.188, 3.682, -2.917], [-1.594, 6.443, -2.917], [3.188, 3.682, -2.917], [0.0, 3.682, -2.917], [-3.188, 5.522, -2.277], [-1.594, 2.761, -2.277], [0.0, 5.522, -2.277], [0.0, 0.0, -2.277], [1.594, 2.761, -2.277], [-3.188, 5.522, -0.32], [-1.594, 2.761, -0.32], [0.0, 5.522, -0.32], [0.0, 0.0, -0.32], [1.594, 2.761, -0.32], [-4.783, 6.443, 0.32], [-3.188, 3.682, 0.32], [-1.594, 6.443, 0.32], [3.188, 3.682, 0.32], [0.0, 3.682, 0.32], [-4.783, 6.443, 2.277], [-3.188, 3.682, 2.277], [-1.594, 6.443, 2.277], [3.188, 3.682, 2.277], [0.0, 3.682, 2.277], [-3.188, 5.522, 2.917], [-1.594, 2.761, 2.917], [0.0, 5.522, 2.917], [0.0, 0.0, 2.917], [1.594, 2.761, 2.917], [-3.188, 5.525, 4.878], [-1.593, 2.764, 4.875], [0.0, 5.525, 4.878], [0.001, 0.003, 4.875], [1.594, 2.763, 4.878], [-4.783, 6.444, 5.507], [-3.186, 3.683, 5.504], [-1.594, 6.448, 5.505], [3.189, 3.684, 5.501], [-0.0, 3.684, 5.507], [3.189, 3.686, 7.458], [-3.185, 3.685, 7.466], [-1.593, 6.449, 7.467], [1.595, 0.926, 7.47], [0.002, 3.685, 7.47], [0.002, 5.529, 8.086], [-3.186, 5.527, 8.086], [1.602, 2.769, 8.087], [4.777, 2.769, 8.101], [-1.594, 2.758, 8.1], [-3.178, 5.538, 10.054], [0.016, 5.529, 10.054], [1.601, 2.77, 10.056], [0.015, 0.014, 10.065], [-1.577, 2.774, 10.064], [1.601, 0.934, 10.64], [0.011, 3.688, 10.64], [-1.59, 6.45, 10.672], [-3.183, 3.687, 10.676], [3.171, 3.677, 10.772], [-1.256, 5.955, 12.523], [-3.45, 4.247, 12.522], [1.408, 1.027, 12.542], [-0.009, 3.487, 12.543], [3.663, 2.548, 12.498], [2.424, 4.688, 12.494], [-3.119, 6.183, 14.326], [-0.446, 1.601, 14.311], [0.592, 5.28, 14.328], [1.904, 2.958, 14.332], [-5.502, 4.829, 14.354], [-1.771, 3.893, 14.352], [3.784, 2.516, 16.127], [-1.258, 5.739, 16.145], [-3.643, 4.354, 16.141], [-2.319, 2.045, 16.127], [0.069, 3.433, 16.141], [1.4, 1.136, 16.141], [-5.51, 4.816, 17.934], [-3.117, 6.2, 17.945], [-1.788, 3.892, 17.935], [0.61, 5.274, 17.941], [1.93, 2.974, 17.936], [-0.465, 1.59, 17.941], [3.791, 2.519, 19.76], [-1.256, 5.733, 19.744], [-3.65, 4.357, 19.748], [-2.314, 2.053, 19.76], [0.07, 3.428, 19.749], [1.396, 1.134, 19.754], [-5.512, 4.811, 21.562], [-3.112, 6.193, 21.555], [-1.788, 3.894, 21.565], [0.596, 5.271, 21.546], [1.928, 2.971, 21.573], [-0.455, 1.597, 21.577]]}}, {"contact_face": "(111)", "contact_strains_percent": [4.6, 4.6], "area_angstrom2": 26.4, "formula": "Au8Cu19Ga27N27", "electron_barrier_eV": 2.57, "hole_barrier_eV": 0.58, "interface_energy_J_per_m2": 1.55, "rough_electron_barrier_at_the_opposite_face_eV": 0.89, "k_mesh": [6, 6, 1], "largest_force_eV_per_angstrom": 0.059, "relaxation_settled": true, "thickest_mixed_layer_angstrom": 0.0, "contact_atoms": 27, "contact_atoms_over_3.6_angstrom_from_the_semiconductors": 20, "structure_from_the_learned_potential": {"lattice_angstrom": [[4.783, 2.761, 0.0], [-4.783, 2.761, 0.0], [-2.397, 0.569, 38.186]], "species": ["Cu", "Au", "Cu", "Cu", "Cu", "Au", "Au", "Au", "Ga", "Ga", "Ga", "N", "N", "N", "Ga", "Ga", "Ga", "N", "N", "N", "Ga", "Ga", "Ga", "N", "N", "N", "Ga", "Ga", "Ga", "N", "N", "N", "Ga", "Ga", "Ga", "N", "N", "N", "Ga", "Ga", "Ga", "N", "N", "N", "Ga", "Ga", "Ga", "N", "N", "N", "Ga", "Ga", "Ga", "N", "N", "N", "Ga", "Ga", "Ga", "N", "N", "N", "Cu", "Cu", "Cu", "Au", "Cu", "Cu", "Cu", "Cu", "Cu", "Cu", "Au", "Cu", "Cu", "Cu", "Au", "Cu", "Cu", "Cu", "Au"], "cartesian_positions_angstrom": [[-3.065, 3.662, -15.473], [1.676, 3.675, -15.5], [-0.752, 2.298, -15.44], [-0.788, 4.982, -15.435], [-1.542, 0.874, -13.325], [-1.574, 3.568, -13.196], [-4.031, 2.294, -13.136], [0.866, 2.276, -13.126], [-4.766, 2.752, -10.71], [-1.592, 2.773, -10.718], [1.581, 2.748, -10.697], [-1.592, 0.917, -10.109], [-0.001, 3.679, -10.038], [-3.185, 3.675, -10.034], [-1.593, 0.918, -8.102], [-0.001, 3.679, -8.075], [-3.186, 3.677, -8.074], [1.599, 2.761, -7.471], [4.778, 2.76, -7.47], [-1.594, 2.751, -7.468], [-1.593, 2.758, -5.501], [-0.001, 0.0, -5.502], [1.597, 2.762, -5.503], [-3.188, 3.68, -4.88], [3.189, 3.68, -4.876], [0.001, 3.68, -4.88], [-3.188, 3.682, -2.917], [3.188, 3.682, -2.917], [0.0, 3.682, -2.917], [-1.594, 2.761, -2.277], [0.0, 0.0, -2.277], [1.594, 2.761, -2.277], [-1.594, 2.761, -0.32], [0.0, 0.0, -0.32], [1.594, 2.761, -0.32], [-3.188, 3.682, 0.32], [3.188, 3.682, 0.32], [0.0, 3.682, 0.32], [-3.188, 3.682, 2.277], [3.188, 3.682, 2.277], [0.0, 3.682, 2.277], [-1.594, 2.761, 2.917], [0.0, 0.0, 2.917], [1.594, 2.761, 2.917], [-1.594, 2.764, 4.871], [0.0, 0.003, 4.88], [1.596, 2.764, 4.879], [-3.185, 3.682, 5.504], [3.188, 3.689, 5.505], [-0.003, 3.681, 5.502], [-0.012, 3.676, 7.467], [-3.174, 3.681, 7.469], [-1.596, 0.938, 7.473], [0.002, 5.525, 8.055], [1.591, 2.766, 8.067], [-1.594, 2.766, 8.135], [-4.776, 2.767, 10.009], [1.593, 2.768, 10.03], [-1.595, 2.766, 10.16], [3.193, 3.658, 10.646], [1.573, 0.94, 10.662], [0.017, 3.701, 10.672], [3.298, 3.001, 12.449], [1.081, 1.207, 12.504], [0.461, 4.041, 12.509], [-2.419, 1.551, 14.377], [2.503, 1.516, 14.412], [0.035, 0.108, 14.434], [0.126, 2.631, 14.451], [-3.131, 2.873, 16.488], [1.684, 2.864, 16.492], [-0.794, 1.446, 16.498], [-0.715, 4.188, 16.494], [3.251, 2.831, 18.577], [-1.546, 2.838, 18.588], [0.871, 4.231, 18.575], [0.849, 1.475, 18.553], [0.062, 2.842, 20.641], [0.071, 0.097, 20.637], [2.431, 1.46, 20.653], [-2.332, 1.453, 20.676]]}, "structure_relaxed_in_r2scan": {"lattice_angstrom": [[4.783, 2.761, 0.0], [-4.783, 2.761, 0.0], [-2.427, 0.561, 38.146]], "species": ["Cu", "Au", "Cu", "Cu", "Cu", "Au", "Au", "Au", "Ga", "Ga", "Ga", "N", "N", "N", "Ga", "Ga", "Ga", "N", "N", "N", "Ga", "Ga", "Ga", "N", "N", "N", "Ga", "Ga", "Ga", "N", "N", "N", "Ga", "Ga", "Ga", "N", "N", "N", "Ga", "Ga", "Ga", "N", "N", "N", "Ga", "Ga", "Ga", "N", "N", "N", "Ga", "Ga", "Ga", "N", "N", "N", "Ga", "Ga", "Ga", "N", "N", "N", "Cu", "Cu", "Cu", "Au", "Cu", "Cu", "Cu", "Cu", "Cu", "Cu", "Au", "Cu", "Cu", "Cu", "Au", "Cu", "Cu", "Cu", "Au"], "cartesian_positions_angstrom": [[-3.048, 3.666, -15.461], [1.681, 3.68, -15.481], [-0.742, 2.308, -15.433], [-0.787, 4.987, -15.426], [-1.557, 0.889, -13.301], [-1.595, 3.564, -13.192], [-4.064, 2.304, -13.138], [0.862, 2.289, -13.124], [-4.767, 2.752, -10.721], [-1.592, 2.779, -10.746], [1.578, 2.749, -10.704], [-1.594, 0.92, -10.112], [-0.002, 3.68, -10.034], [-3.186, 3.676, -10.034], [-1.593, 0.92, -8.116], [-0.001, 3.68, -8.084], [-3.187, 3.678, -8.084], [1.601, 2.763, -7.467], [4.777, 2.763, -7.466], [-1.594, 2.752, -7.464], [-1.594, 2.757, -5.504], [-0.002, 0.001, -5.504], [1.597, 2.762, -5.505], [-3.188, 3.681, -4.88], [3.189, 3.681, -4.875], [0.0, 3.681, -4.88], [-3.188, 3.682, -2.917], [3.188, 3.682, -2.917], [0.0, 3.682, -2.917], [-1.594, 2.761, -2.277], [0.0, 0.0, -2.277], [1.594, 2.761, -2.277], [-1.594, 2.761, -0.32], [0.0, 0.0, -0.32], [1.594, 2.761, -0.32], [-3.188, 3.682, 0.32], [3.188, 3.682, 0.32], [0.0, 3.682, 0.32], [-3.188, 3.682, 2.277], [3.188, 3.682, 2.277], [0.0, 3.682, 2.277], [-1.594, 2.761, 2.917], [0.0, 0.0, 2.917], [1.594, 2.761, 2.917], [-1.593, 2.763, 4.874], [0.001, 0.003, 4.884], [1.596, 2.764, 4.882], [-3.182, 3.683, 5.505], [3.189, 3.688, 5.506], [-0.002, 3.682, 5.503], [-0.009, 3.677, 7.468], [-3.172, 3.681, 7.47], [-1.593, 0.939, 7.473], [0.005, 5.525, 8.063], [1.594, 2.767, 8.076], [-1.591, 2.767, 8.142], [-4.771, 2.768, 10.012], [1.595, 2.768, 10.035], [-1.591, 2.767, 10.159], [3.197, 3.661, 10.654], [1.58, 0.939, 10.672], [0.018, 3.704, 10.683], [3.295, 3.0, 12.448], [1.086, 1.198, 12.505], [0.494, 4.037, 12.505], [-2.43, 1.556, 14.366], [2.518, 1.519, 14.402], [0.033, 0.114, 14.438], [0.126, 2.624, 14.441], [-3.132, 2.887, 16.478], [1.691, 2.857, 16.486], [-0.808, 1.445, 16.489], [-0.707, 4.179, 16.484], [3.244, 2.824, 18.56], [-1.558, 2.838, 18.575], [0.875, 4.232, 18.554], [0.835, 1.474, 18.538], [0.053, 2.838, 20.626], [0.067, 0.097, 20.626], [2.408, 1.459, 20.644], [-2.342, 1.447, 20.663]]}}], "run_times": ["structure search with the learned potential PET-MAD, 2 runs (81 to 138 atoms): 511 to 935 s each on 16 vCPUs (AMD EPYC).", "r²SCAN relaxation in our DFT code, 2 runs (81 to 138 atoms): 158 to 304 s each on 16 vCPUs (AMD EPYC).", "r²SCAN single point in our DFT code (138 atoms): 964 s on 16 vCPUs (AMD EPYC).", "r²SCAN single point in our DFT code (81 atoms): 103 s on 16 vCPUs (AMD EPYC)."]}